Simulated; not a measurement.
{"formula": "Zr3AlN", "space_group": "Cmcm", "property": "surface energy and work function", "of": {"face": "(1 3 0)", "termination": "Al, with 3 Zr at 0.30 Å beneath it as cut"}, "method": {"name": "r²SCAN on a slab", "program": "dft", "known_error": "In our r²SCAN tests, work functions were 0.2 eV too low on average and up to 0.7 (37 faces of 16 crystals), and five elements' mean surface energies within 21% of measurement; compounds' are untested."}, "notes": ["The surface stress is rough: in our test on one face of a metal, it went from 0.8 to 1.9 N/m with the mesh and the thickness.", "The cut breaks 26.1 Zr–Zr (3.02 to 3.39 Å), 11.6 Zr–Al (2.88 to 3.43 Å) and 5.8 Zr–N (2.26 Å) bonds per nm², for the two new faces together.", "The slab is bare and stoichiometric. A learned potential (PET-OMat) chose its cut and starting positions, from which r²SCAN relaxed it. A reconstruction may have been missed, and no other thickness was tried."], "structure": {"cell": {"a": 3.37, "b": 11.539, "c": 8.996}, "sites": [["Zr", "4c", 0, 0.0451, 0.25], ["Zr", "8f", 0, 0.3733, 0.0423], ["Al", "4c", 0, 0.7474, 0.25], ["N", "4a", 0, 0, 0]], "relaxed_in": "r²SCAN", "starting_structure": "a calculated one from the Materials Project", "slab": {"atoms": 50, "thickness_A": 12.7, "surface_cell": {"a": 7.67, "b": 9.0, "gamma": 90.0}}}, "values": {"surface_energy_J_per_m2": 1.81, "work_function_eV": 3.73, "tensile_surface_stress_averaged_over_directions_N_per_m": 1.9, "outer_atoms_move_out_from_slab_middle_A": {"Al": -0.05}}, "ground_state": {"method": "r²SCAN", "program": "dft", "energy_above_hull_meV_per_atom": 0, "magnetic_order": "none"}, "run_times": {"this_property": ["The learned potential PET-OMat, screening and relaxations of candidate slabs, 3 runs (at most 112 atoms): from 31 s (1 face) to 3.2 min (14 faces) on 16 vCPUs (AMD EPYC), summing to 4.9 min.", "r²SCAN relaxation in a fixed cell, 4 runs (cell with vacuum): from 2.1 min (30 atoms, 55 k-points, 5 steps) to 5.2 min (50 atoms, 25 k-points, 6 steps) on 16 vCPUs (AMD EPYC), summing to 12 min.", "r²SCAN single point, 7 runs: from 19 s (10 atoms, 1,456 k-points) to 1.7 min (50 atoms, 56 k-points, cell with vacuum) on 16 vCPUs, summing to 5.0 min.", "Together these used 5.8 vCPU-hours.", "These runs were for 4 cuts of its faces together."]}}